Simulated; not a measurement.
{"fragment": "CH3OH", "formula": "CH4O", "covered_by": "I*, 7 in the cell, or 6.3 a nm²", "face": "Mo(321)", "about": "Part of a network of reactions for the thermal atomic layer deposition of Mo on itself. The slab was cut from the crystal at rev-vdW-DF2's lattice (a = 3.149 Å), and is 8.2 Å thick, with its lowest 45% of atoms held. It has narrow (110) terraces, between close-packed steps. In rev-vdW-DF2's tests of this slab with Cl, CO and an adatom, a finer k-mesh than the energies' moved an energy of adsorption by up to 0.02 eV (0.9%), a wider cell (where the site was the same) by 0.010 eV (0.5%), and more held layers by 0.007 eV (0.4%), where the percentages are of those energies' mean size.", "method": "Plane-wave PAW DFT in our DFT code. rev-vdW-DF2 made the structures and vibrations, from starts that learned potentials proposed, and r²SCAN+rVV10, optB88-vdW and RPBE are single points on those structures. optB88-vdW is close kin to rev-vdW-DF2, so their agreement shows little. RPBE has no dispersion, so it binds large fragments too weakly, to the slab and to each other. A star marks what is adsorbed. Energies are electronic, with no zero-point energy unless they say so. PET-MAD ran with D3 dispersion. The slab is Mo66, with its lowest 30 atoms held, in a cell of 1.11 nm² by 25 Å, with a dipole correction. Its k-mesh is 2×2 shifted for structures and 3×3 for energies, which are extrapolated from a Gaussian smearing of 0.2 eV. Each energy had a search for lower electronic states. rev-vdW-DF2's also tested for a magnet, and the other methods have spin only where it found one. In a bond or a structure the slab's atoms are marked (s) and the layer's (l), and z is from the slab's highest atom under the layer alone. Atoms count as bonded within 1.22 times the sum of their covalent radii plus 0.1 Å, and hollows of different stacking aren't told apart. Wavenumbers are with the slab held still, so by the reduced mass the stretch of a bond to one of its atoms is too low, by up to about half where that atom is much the lighter. The layer is held still too, so the stretch of a heavy atom's bond to one of its light atoms can be several times too low. The layer's copies are spectators, and whatever the equation names is added to them. Every structure has that same count, which stay whole on the slab but are arranged anew, and its energy is taken against the layer alone, as its own search arranged it, which needn't be the lowest way. What is added can squeeze the spectators into the rest of a small cell, which can cost more than on a wide face at this coverage. Only a metal atom that is added, bare or in a complex, may bond to spectators, and not if one of its ligands is their like. Any other bond to one counts as another species, and so as another step. Whether such a layer would form, or last at a process's temperature, isn't tested here.", "the_layer_alone_in_rev-vdW-DF2": {"copies_by_their_bonds": {"I to 3 Mo": 3, "I to 2 Mo": 3, "I to 5 Mo": 1}}, "known_errors": ["Against 9 binding energies of H, O and small molecules on Ru, Rh and Ir, derived from measurements, the mean absolute error was 0.33 eV (29% of the mean size) in rev-vdW-DF2, 0.49 (43%) in r²SCAN+rVV10, 0.33 (29%) in optB88-vdW and 0.29 (25%) in RPBE. In rev-vdW-DF2, all of them were too strong. RPBE's error is mostly that of NH₃ and two alkanes, which it binds too weakly or not at all. In rev-vdW-DF2, 7 differences between them of over 0.2 eV (0.61 on average) were 25% off, and 100% had the right sign. So rev-vdW-DF2 missed our pass mark (0.2 eV and 25%, with differences under 50% off and 85% right in sign). Trends between faces are barely tested. No measured case had a halogen, a precursor or a large ligand, or was on Mo or a compound.", "That check is of clean faces. Among spectators only two values were checked, water's binding among O on Ru and CO's barrier to burning among O on Rh (with 0.44 of a layer, against the measured 0.5), and the mean absolute error was 0.18 eV (20% of the mean size) in rev-vdW-DF2, 0.33 (37%) in r²SCAN+rVV10, 0.18 (21%) in optB88-vdW and 0.27 (30%) in RPBE. These are too few for a pass.", "A lower arrangement may exist. A fragment that is no step's reactant has seldom had such a start.", "Of 161 random states and tops on covered faces, a search twice as long from another seed found one lower by over 0.1 eV for 29 (18%), by 1.12 eV at most, and only a higher one for 25. It found one for 1 of the 2 that had none.", "In 14 random cases with no spin in the narrower cells, VASP's r²SCAN+rVV10 gave the saddles' heights over their two ends within 0.008 eV of this program's on average (1.0% of their mean size), and 0.04 eV at worst."], "search": "The learned potential PET-MAD relaxed 68 starts, and then 32 changes to the lowest. Another learned potential relaxed the lowest again. DFT relaxed 5 of the proposed structures.", "reaction": "CH3OH(g) → CH3OH*", "its_energy_eV": {"covered": {"rev-vdW-DF2": -0.7, "r²SCAN+rVV10": -0.86, "optB88-vdW": -0.78, "RPBE": 0.0, "range": "0.86 eV, 147% of their mean size (0.16 eV without RPBE)", "signs": "too near zero to tell"}, "clean": {"rev-vdW-DF2": -1.04, "r²SCAN+rVV10": -1.2, "optB88-vdW": -1.05, "RPBE": -0.45}}, "rise_from_the_clean_face_eV": {"rev-vdW-DF2": 0.34, "r²SCAN+rVV10": 0.34, "optB88-vdW": 0.27, "RPBE": 0.46, "range": "0.19 eV, 54% of their mean size (0.07 eV without RPBE)", "signs": "agree"}, "in_rev-vdW-DF2": {"bonded": "O to 1 Mo", "bonded_on_the_clean_face": "O to 2 Mo", "bonds_to_the_slab_Å": {"O5–Mo(s)": [2.25]}, "own_bonds_Å": {"C1–H2": 1.1, "C1–H3": 1.09, "C1–H4": 1.1, "C1–O5": 1.46, "O5–H6": 0.99}, "bader_charge_e": -0.02, "bader_charges_e": {"C1": 0.43, "H2": 0.03, "H3": 0.05, "H4": 0.04, "O5": -1.11, "H6": 0.55}, "work_function_eV": {"the_layer_alone": 4.52, "with_it": 4.24}, "wavenumbers_cm-1": "93 106 116 132 162 277 463 945 1068 1128 1322 1411 1430 1442 2949 3027 3061 3376", "to_the_nearest_spectators_Å": ["H6–I(l) 2.76", "H6–I(l) 2.97", "H3–I(l) 3.05"], "structure_Å": "C1 0.00 0.00 3.19; H2 -1.08 -0.16 3.28; H3 0.49 -0.92 2.84; H4 0.43 0.31 4.15; O5 0.27 1.03 2.20; H6 -0.34 1.79 2.37; Mo(s) 0.66 0.70 0.01; I(l) -2.72 3.20 2.42; I(l) 0.73 4.32 1.23; I(l) 3.24 -2.17 2.41"}, "run_times": ["a search for a fragment's layers with the learned potential PET-MAD (78 atoms): 1,413 s on 16 vCPUs (AMD EPYC).", "anneals by molecular dynamics, and relaxations with a learned potential, and not DFT (73 atoms): 92 s on one shared H100.", "relaxations with a learned potential, and not DFT, 2 runs (73 to 79 atoms): 1 to 2 s each on one shared H100.", "rev-vdW-DF2 relaxation of a slab in our DFT code, 9 runs (73 to 79 atoms): 106 to 1,091 s each on 16 vCPUs (AMD EPYC, Intel Xeon).", "rev-vdW-DF2 single point on a slab in our DFT code, with a search for lower electronic states, 4 runs (73 to 79 atoms): 36 to 488 s each on 16 vCPUs (AMD EPYC, Intel Xeon).", "a search for a fragment's poses with the learned potential PET-MAD (72 atoms): 202 s on 16 vCPUs (Intel Xeon).", "a search for a fragment's poses among spectators with the learned potential PET-MAD (79 atoms): 276 s on 16 vCPUs (Intel Xeon).", "r²SCAN+rVV10 single point on a slab in our DFT code, with a search for lower electronic states, 2 runs (73 to 79 atoms): 166 to 234 s each on 16 vCPUs (AMD EPYC).", "optB88-vdW single point on a slab in our DFT code, with a search for lower electronic states, 2 runs (73 to 79 atoms): 87 to 174 s each on 16 vCPUs (AMD EPYC, Intel Xeon).", "RPBE single point on a slab in our DFT code, with a search for lower electronic states, 2 runs (73 to 79 atoms): 60 to 62 s each on 16 vCPUs (AMD EPYC).", "rev-vdW-DF2 force constants of an adsorbate by finite differences in our DFT code (79 atoms): 898 s on 16 vCPUs (Intel Xeon)."]}